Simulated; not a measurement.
{"formula": "PdAgSb6", "space_group": "C2/m", "property": "orbital make-up of the electronic states", "method": {"name": "r²SCAN+rVV10, with Löwdin's projections of the states", "program": "our DFT code", "known_error": "In our tests on 61 crystals, our DFT code and VASP agreed within 0.05 eV on a centre and 1 point on a share nine times in ten, but another choice of orbitals often changes a share by 10 to 60% of itself, and typically moves a centre by 0.1 eV, or by 0.3 for an early metal's d and 0.7 for a metal's p."}, "notes": ["Our DFT code projects the states on free atoms' orbitals, made orthogonal by Löwdin's method, and our own script averages over energy, so counts and shares are approximate.", "A shell's centre is the mean energy of the middle 80% of its filled states, over all its element's atoms, and its marks are the means around their 10% and 90% points. Its count includes its share of the bonds, so a formally empty shell has one too.", "Energies are from the Fermi level, and states are counted down to −12 eV, or −17 for Sb 5s and Sb 5p. A shell may have gaps between its marks, so its centre is a mean and needn't be a level. Weight in a distant band can pull a mark far out, and the centre too.", "Densities of states are of both spins, and are converged to about 5%, except beside narrow peaks and in dips. Those at the Fermi level are averaged over about 0.1 eV, so beside a steep edge they take in its tail.", "The rest of the states lies in shells that aren't named, such as most elements' outer s, or in no orbital, as between the atoms. Most metals' empty p shells aren't projected on, so their neighbours' counts and shares take in part of that weight.", "These states are calculated without spin–orbit coupling, which would split Sb 5p."], "structure": {"cell": {"a": 13.561, "b": 9.574, "c": 9.645, "beta": 134.77}, "sites": [["Pd", "4e", 0.25, 0.25, 0], ["Ag", "4f", 0.25, 0.25, 0.5], ["Sb", "4i", 0.1429, 0, 0.2915], ["Sb", "4i", 0.1572, 0, 0.0049], ["Sb", "8j", 0.0072, 0.3482, 0.8574], ["Sb", "8j", 0.1506, 0.1506, 0.6588]], "relaxed_in": "r²SCAN+rVV10", "starting_structure": "a calculated one from the Alexandria database"}, "values": {"filled_shells": {"Pd 4d": {"electrons_per_atom": 9.2, "centre_eV": -3.9, "lower_mark_eV": -5.3, "upper_mark_eV": -2.4}, "Ag 4d": {"electrons_per_atom": 9.7, "centre_eV": -5.42, "lower_mark_eV": -6.0, "upper_mark_eV": -4.3}, "Sb 5s": {"electrons_per_atom": 1.8, "centre_eV": -9.39, "lower_mark_eV": -11.8, "upper_mark_eV": -4.0}, "Sb 5p": {"electrons_per_atom": 3.3, "centre_eV": -3.24, "lower_mark_eV": -7.2, "upper_mark_eV": -0.9}}, "states_at_the_fermi_level_per_eV_per_atom": 0.44, "mean_states_per_eV_per_atom_in_ranges_from_the_fermi_level": {"−1.5 to 0 eV": 0.38, "−0.3 to 0 eV": 0.47, "0 to 0.3 eV": 0.44, "0 to 1.5 eV": 0.41}, "shares_at_the_fermi_level_percent": {"Sb 5p": 70, "Sb 5s": 11, "Pd 4d": 9, "Ag 4d": 5, "the rest": 5}, "states_at_the_fermi_level_per_eV_per_atom_of_its_element": {"Pd 4d": 0.33, "Ag 4d": 0.16, "Sb 5s": 0.066, "Sb 5p": 0.41}}, "ground_state": {"method": "r²SCAN+rVV10", "program": "our DFT code", "energy_above_hull_meV_per_atom": 85, "magnetic_order": "none"}, "notes_on_the_results": {"notes": ["Within 1.5 eV of the Fermi level the density of states, per eV and atom and averaged over about 0.1 eV, is highest (0.65) at the upper end of that range. Within 1.5 eV of the Fermi level it is lowest (0.16) at −1.25 eV."]}, "run_times": {"this_property": ["Our DFT code, r²SCAN+rVV10 single point with density of states (16 atoms, 6×6×6 k-mesh, 10×10×10 k-mesh for the density of states): 2.4 min on 16 vCPUs (Intel Xeon)."]}}